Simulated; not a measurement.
{"formula": "Mn5Si3O12", "space_group": "I4_1/a", "property": "the elastic constants, and the bulk, shear and Young's moduli", "method": {"name": "small strains, starting from the crystal as relaxed in r²SCAN+D4", "program": "our DFT code", "run_in": "r²SCAN+D4", "as_run": ["Our DFT code strained the relaxed crystal, in r²SCAN+D4."], "in_general": "The cell is strained slightly along each independent direction, its atoms are relaxed, and the elastic constants are read from the stresses, in the ground state's own method and magnetic order. The moduli are Hill's means for a dense polycrystal at 0 K. They say how a perfect crystal gives at first, and nothing of when it yields or breaks. Our DFT code, VASP or ABINIT gives the forces and stresses, and our own scripts fit the constants to them. Outside our DFT code they also relax the atoms, and they correct VASP's stress for its cutoff."}, "notes": ["Our DFT code strained the relaxed crystal, in r²SCAN+D4."], "caution": "Some of these results are doubtful; see the notes after them.", "values": {"bulk_modulus_in_GPa": null, "shear_modulus_in_GPa": null, "Young's_modulus_in_GPa": null}, "structure": {"origin_choice": 2, "cell": {"a": 11.747, "c": 11.834}, "sites": [["Mn", "8c", 0, 0, 0], ["Mn", "8d", 0, 0, 0.5], ["Mn", "8e", 0, 0.25, 0.3721], ["Mn", "16f", 0.1261, 0.002, 0.7514], ["Si", "4a", 0, 0.25, 0.125], ["Si", "4b", 0, 0.25, 0.625], ["Si", "16f", 0.1244, 0.4956, 0.7598], ["O", "16f", 0.0349, 0.0507, 0.33], ["O", "16f", 0.0356, 0.4417, 0.8535], ["O", "16f", 0.0466, 0.1524, 0.0385], ["O", "16f", 0.0535, 0.343, 0.5352], ["O", "16f", 0.1479, 0.0412, 0.5451], ["O", "16f", 0.168, 0.4685, 0.0631]], "relaxed_in": "r²SCAN+D4", "starting_structure": "a measured one from the Crystallography Open Database"}, "notes_on_the_results": {"notes": ["Stiffness: a strain of about 1% moves atoms by up to 0.15 Å, too far for the stresses to be taken as linear in it, so there are no reliable elastic constants. The crystal is very soft along that motion, or unstable. Atoms of the site O4 move furthest, one of them roughly along b, under the strain ε₃ = −1%, ε₄ = −1.5%, ε₆ = +1.5% (x along a and y in the plane of a and b).", "A linear fit to the stresses all the same gives, in GPa, C₁₁ = 240, C₁₂ = 138, C₁₃ = 134, C₃₃ = 191, C₄₄ = 39.4, C₆₆ = 58.3, C₁₆ = −5.7 (atoms relaxed under strains of about 1%, x along a and y in the plane of a and b). Hill's mean of those gives a bulk modulus of 164 GPa and a shear modulus of 44.2 GPa. These numbers may be far off, and don't count as results."]}, "run_times": {"this_calculation": ["Our DFT code, r²SCAN+D4 relaxation in a fixed cell for the elastic constants, 5 runs (80 atoms, 4×4×4 k-mesh, spin-polarised): from 2.9 min (6 steps) to 13 min (8 steps) on 16 vCPUs (AMD EPYC), summing to 34 min."]}}